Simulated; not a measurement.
{"formula": "K2PaUTe4", "space_group": "P2/m", "property": "plasma frequency and Fermi velocity", "method": {"name": "r²SCAN+rVV10", "program": "The DFT code and BoltzTraP2 26.3.1", "known_error": "In our tests on 28 metals, its plasma frequencies missed the measured ones by 13% in the median and were mostly too high, most of all in the magnets Fe and FeSn, at 1.7 and 2.6 times the measured."}, "notes": ["BoltzTraP2 interpolated the bands from 300 irreducible k-points. The sums over the Fermi surface are at 300 K, without spin–orbit coupling. The plasma frequency is Drude's, unscreened. All electrons are taken to have one mean free path λ, which isn't calculated. Correlations that make electrons heavier are left out.", "In reality an actinide's 5f bands are much changed by spin–orbit coupling and by correlation, which are left out, so these figures are only a rough guide wherever those bands reach the Fermi level.", "These are the figures of the magnetic order that is given, and can change much with that order.", "The remaining notes are on the crystal's structure and ground state.", "Few compounds of Pa have been made, so a missing competing phase is likelier than usual.", "A partly filled 5f shell has several states in r²SCAN, and a calculation can end in one that is up to 0.1 eV per atom above the lowest, with another gap and another ranking of the magnetic orders. In our tests, r²SCAN's volumes for metals with moments on uranium, plutonium or americium ran from 6% too small to 15% too large.", "The ground state's moments on protactinium and uranium are the spins alone, without the orbital moments that spin–orbit coupling brings. The real moments on protactinium and uranium, and their order, may be quite different, and in many such metals they vanish.", "DFT can miss strong correlation in the 5f bands of protactinium and uranium, so the real states at the Fermi level may be quite different.", "r²SCAN+rVV10 can give a metal moments that are too large, or that the real one lacks, and can choose the wrong order."], "caution": "Some of these results are doubtful; see the notes after them.", "structure": {"cell": {"a": 7.793, "b": 4.443, "c": 8.639, "beta": 107.03}, "sites": [["K", "1a", 0, 0, 0], ["K", "1e", 0.5, 0.5, 0], ["Pa", "1f", 0, 0.5, 0.5], ["U", "1g", 0.5, 0, 0.5], ["Te", "2m", 0.2387, 0, 0.7196], ["Te", "2n", 0.2572, 0.5, 0.2802]], "relaxed_in": "r²SCAN+rVV10", "starting_structure": "a calculated one from the Alexandria database"}, "values": {"plasma_frequency_eV": 0.96, "rms_fermi_velocity_1e5_m_per_s": 2.2, "resistivity_times_mean_free_path_1e-16_ohm_m2": 122, "lowest_plasma_frequency_eV": 0.14, "highest_plasma_frequency_eV": 1.34, "resistivity_times_mean_free_path_along_best_axis_1e-16_ohm_m2": 65.8, "resistivity_times_mean_free_path_along_worst_axis_1e-16_ohm_m2": null}, "ground_state": {"method": "r²SCAN+rVV10", "program": "dft", "energy_above_hull_meV_per_atom": 9, "magnetic_order": "antiferromagnetic", "kind_of_order_is_decided_in_this_method": false}, "notes_on_the_results": {"notes": ["The plasma frequency is 1.34 eV along a, 0.97 along b and 0.14 normal to the ab plane, with a root mean square of 0.96. On their own k-mesh, these sums have 0.26 states per eV and atom at the Fermi level.", "The resistivity times λ is 65.8 × 10⁻¹⁶ Ω m² along a, 108 along b and 5600 normal to the ab plane, with a harmonic mean of 122. A product of over 999 isn't given as a value, since it is only rough, and the k-mesh's noise can make it far too low.", "A plasma frequency under 0.2 eV may be mostly the k-mesh's noise.", "In this method it has few carriers, whose number rests on a slight overlap of the bands, so these figures are only rough.", "The remaining notes are on the crystal's structure and ground state.", "The magnetic order is undecided, since the lowest states are too close to rank with confidence.", "Spin–orbit coupling takes the ground state's density of states at the Fermi level from 0.29 to 0.39 per eV per atom."]}, "run_times": {"this_property": ["r²SCAN+rVV10 single point with band energies, 5 runs (16 atoms, 160 k-points, spin-polarised): from 2.1 min (bands at 110 k-points) to 9.0 min (bands at 300 k-points) on 16 vCPUs, summing to 24 min.", "BoltzTraP2, band interpolation and Boltzmann transport, 3 runs (16 atoms, 14 bands): from 4 s (44 irreducible k-points) to 4 s (300 irreducible k-points) on 4 vCPUs (AMD EPYC), summing to 12 s.", "Together these used 6.3 vCPU-hours."]}}